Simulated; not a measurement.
{"formula": "Mg3ZnTe4", "space_group": "P-43m", "property": "large polarons", "method": {"name": "r²SCAN+rVV10, by Fröhlich's model and Feynman's solution of it, from the band masses, the Born charges and the vibrations at Γ, with the response to a field in r²SCAN", "program": "dft", "known_error": "In our tests on six simple semiconductors and halides, the electrons' coupling lay within 20% of the value that follows from measurements in five (listed by Devreese, arXiv:cond-mat/0004497) and was half of it in CuCl (whose measured phonon we took from memory), and holes, edges of d or f bands and compounds of Pb, Bi or Po weren't tested."}, "notes": ["Spin–orbit coupling is left out. Where the edge is made of the p, d or f levels of Te, it can change a mass severalfold, and the other values change with the mass.", "Masses are in electron masses, at the polar phonons' energy from each band edge, and α is the Fröhlich coupling. The model leaves out short-range forces, which can trap a carrier whatever its α.", "The remaining notes are on the crystal's structure and ground state.", "The gap in r²SCAN+rVV10 is typically 20 to 30% too narrow, by our tests.", "With spin–orbit coupling a gap in r²SCAN+rVV10 is usually too narrow, so it needn't be nearer the real one than the gap without."], "values": {"electron_frohlich_coupling": null, "electron_polaron_binding_meV": null, "electron_polaron_mass_m_e": null, "hole_frohlich_coupling": 1.06, "hole_polaron_binding_meV": 34, "hole_polaron_mass_m_e": 1.1, "mean_longitudinal_polar_phonon_meV": 32}, "structure": {"cell": {"a": 6.352}, "sites": [["Mg", "3c", 0, 0.5, 0.5], ["Zn", "1a", 0, 0, 0], ["Te", "4e", 0.2421, 0.2421, 0.2421]], "relaxed_in": "r²SCAN+rVV10", "starting_structure": "a calculated one from the Alexandria database"}, "ground_state": {"method": "r²SCAN+rVV10", "program": "dft", "energy_above_hull_meV_per_atom": 15, "magnetic_order": "none"}, "notes_on_the_results": {"notes": ["ε∞ is 5.57 and ε₀ is 7.98, and 1/ε∞ − 1/ε₀, as a mean over directions, is 0.0541. The longitudinal polar modes that screen most lie between 21 and 37 meV.", "Electrons, at R: the conductivity mass is 0.24, and α uses ⟨√m⟩² = 0.24. Summed over the polar modes, α is 0.55, and with a mean phonon of 32 meV the length √(ħ/2mω) is 22.3 Å. The polaron is bound by 17.7 meV, and its mass is 0.26. None of these numbers for the electrons counts as a value, since in r²SCAN+rVV10 another valley at Γ, or a flat stretch of the band, lies within 0.05 eV of their edge, and the model leaves that out.", "Holes, at Γ: the conductivity mass is 0.90, and α uses ⟨√m⟩² = 0.89, over 3 bands. Summed over the polar modes, α is 1.06, and with a mean phonon of 32 meV the length √(ħ/2mω) is 11.5 Å. The polaron is bound by 34.4 meV, and its mass is 1.1. With the band's anisotropy, the coupling is taken to add to the polaron's mass as α = 1.17 would in a round band. By direction and band, the masses run from about 0.15 to 4.2 or more, so one mass stands for them only roughly."]}, "run_times": {"this_property": ["r²SCAN+rVV10 finite-difference Γ-point phonons with their ground state (8 atoms, 54 k-points): 20 s on 16 vCPUs (AMD EPYC).", "r²SCAN DFPT permittivity and Born charges with their ground state (8 atoms, 54 k-points, 54-point k-mesh for the density and further k-points of its own for the field's response): 31 s on 4 vCPUs (AMD EPYC).", "r²SCAN+rVV10 single point with band energies, 4 runs (8 atoms, 32 k-points): from 8 s (bands at 2 k-points) to 22 s (bands at 49 k-points) on 4 vCPUs (AMD EPYC), summing to 58 s.", "Together these used 11 vCPU-minutes."]}}